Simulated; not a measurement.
{"what": "the Al 2p and O 1s XPS lines at a defect", "defect": "a vacancy of O", "place": "1.9 Å into the amorphous Al₂O₃ from interface 2, β-Ga₂O₃(-201) over amorphous Al₂O₃", "stack": "amorphous Al₂O₃ on β-Ga₂O₃(-201)", "series": ["XPS lines: the O vacancy in a stack of amorphous Al₂O₃ on β-Ga₂O₃(-201), by its depth at interface 2, β-Ga₂O₃(-201) over amorphous Al₂O₃"], "model": "The clean cell has 270 atoms and is 10.6 × 10.6 Å in the plane. It repeats 14 Å of β-Ga₂O₃ and 11 Å of amorphous Al₂O₃, with no vacuum. The periodic stack has 14 Å of β-Ga₂O₃(-201), at its own lattice, and 11 Å of amorphous Al₂O₃, with two abrupt interfaces and no hydrogen. The glass was melted and quenched between the crystal's faces, with springs to keep the crystal whole, on the learned potential NEP89, and then annealed on the learned potential PET-MAD, while a restraint kept the layers from polarising along the normal. This one was chosen from 8 that r²SCAN relaxed, by their energies, gaps, built-in fields and odd coordinations. r²SCAN aged it by keeping whichever of 350 local disturbances lowered it, and relaxed its atoms and its period. It keeps a mean in-plane tension of 4 GPa, the interfaces' own included. It is one model of many possible local structures. The Al₂O₃ has partly ordered, following the crystal, with its O in five planes, so it is no true glass, though its band edges are taken as the glass's.", "method": "XPS binding energies by ΔSCF in VASP 6.6.1, with plane waves to 420 eV and PAW potentials, in the screened hybrid HSE06, the meta-GGA r²SCAN and the GGA PBEsol, each self-consistent. A binding energy is the total energy with one core electron taken from one atom, less the ground state's, with the atoms held. The valence electrons relax about the hole. The hole is spherical and has no spin, and the other core electrons are frozen, so there are no multiplets, spin–orbit splittings, satellites or widths. The structures were relaxed beforehand in our DFT code's HSE06. The runs have the one k-point (¼, ¼, ¼). The electron leaves the cell, and the hole's periodic images are removed by this study's own solution of Komsa and Pasquarello's model, with the layers' calculated optical permittivities. That leaves a lone hole at its nearest interface, with the thick layer on each side going on for ever, and with any layer of under 8.5 Å between them as it is. No layer has free carriers. The defect has the lowest form that a search found near its site, from starts that were built by rule or proposed by learned potentials. It's named as it was built, and its bonds show what it became. Only a few of the added and near atoms have a hole. Most near ones were picked for a bond to an added atom or for the largest change of their potential in our DFT code, so they aren't typical. Each charge has the spin that a search for lower electronic states found in our DFT code, and keeps it with the hole. Of the charges that stayed at the defect, those given are up to three that HSE06 has lowest as the Fermi level crosses the upper half of the gap of β-Ga₂O₃, with the one at its top, and the neutral one of a bare O vacancy. None under −4 was tried, and those over +4 only for some impurities and added protons. The defect's own images are removed by that model too, with static permittivities, and its cell is lined up with the clean stack at the far atoms. The PAW files are Al_GW, Ga_d and O. VASP's warning from BRMIX comes once, as a charged cell's run starts from neutral atoms' densities, and is harmless there. Where mixing didn't settle, a run went on by direct minimisation, and any error from FEXCP is that first try's.", "known_errors": "Against measurements, this study's HSE06 values (r²SCAN's at metals) were off on average by 0.32 eV (28.4%) in 55 shifts of atoms at interfaces or defects (with the right sign in 50 of the 51 of 0.3 eV or more), 0.33 eV (12.1%) in 16 shifts between layers (with the right sign in 16 of the 16 of 0.3 eV or more) and 0.42 eV (42% of a typical shift of 1 eV) in 38 lines counted from another element's or from a metal's Fermi level. Our marks are 25% with nine right signs in ten for each of the first two groups, and 0.5 eV for the third. By those, the first misses. Without GeO₂'s values, whose miss led us to change Ge's PAW file, the first group was 0.29 eV (26.6%) off, and the first misses. 49 more measured values have no calculated one. A measured peak's assignment to a bonding is itself often inferred, and some were measured on another shell, as Ga's and Ge's 3d. Of the shifts in the first two groups, O's 12 were 0.50 eV (32.1%) off. As a test of the frozen core, HSE06's shifts between gas molecules were set against all-electron ΔSCF in PySCF: Al 2p was, on average over 2 shifts, 0.15 eV (12%) off; O 1s was, on average over 15 shifts, 0.02 eV (1%) off. In r²SCAN, a cell of twice the area moved six shifts in three clean stacks by up to 0.04 eV (4% of a shift of 1 eV), and a 4 × 4 mesh of k-points by up to 0.01. A shift between two layers includes this model's interface dipole. Its error can only be judged from the band offsets, which have the functional's own error too. In our DFT code's HSE06 its barrier for holes from β-Ga₂O₃ into amorphous Al₂O₃, as a mean over its interfaces, is 0.77 eV (14% of the latter layer's calculated gap) under the median of 3 laboratories' measurements, which span 0.8 eV. Over this study's defects the size checks average 0.02, 0.03 and 0.07 eV at charges 0, ±1 and ±2 (about 9, 3 and 6% of the initial-state changes), though far-reaching forms have none. At ±3 and ±4, where few have one, the correction for the defect's images averages 0.4 eV (25%). No higher charge has one, so those are the least sure. ", "conventions": "A shift is positive where the binding energy is higher, and counts from a layer's mean line in the clean stack: Al 2p from that of the amorphous Al₂O₃ and O 1s from that of the β-Ga₂O₃. A mean line is that of the layer's regular inner atoms, with their mean initial state and the mean screening of up to three of them. A shift's initial-state part is that of the core's Kohn–Sham level in the ground state, and its final-state part is the rest, which comes from how the hole is screened. Each binding energy is calculated as a difference from the same line in a gas, and put on an absolute scale by the measured Al 2p at 79.33 eV in Al(C₅H₇O₂)₃ (as given in Schaaf, Lawrence Berkeley Laboratory preprint LBL-4176, 1975, on an old scale that is probably about 0.2 eV low) and O 1s at 539.9 eV in H₂O (as given in Huang, J. Chem. Theory Comput., 20, 7990, 2024). A shift uses no measured value. The valence edge of β-Ga₂O₃ is its bulk's, at the layer's middle in the clean stack, in each functional's own bands, and a crystal's includes spin–orbit coupling. Its distance from this cell's last filled level is our DFT code's, with r²SCAN's for PBEsol. A measurement from the Fermi level is higher by that level's height over the edge. An IAO charge is an atom's charge in our DFT code's intrinsic atomic orbitals, in HSE06, without the hole. Atoms keep their numbers in the clean stack. A depth counts from the plane that divides two layers, which an interface's own atoms can lie on either side of. Interface 1 is β-Ga₂O₃(-201) under amorphous Al₂O₃. Interface 2 is β-Ga₂O₃(-201) over amorphous Al₂O₃. Added atoms follow the last. A change is an atom's binding energy with the defect, less its own in the clean stack. Places in Å count from the defect's centre, with z across the layers. In the model of the images the defect is three Gaussian charges of either sign, at that centre and 4 Å above and below it, which add up to its own and are fitted to the far atoms' levels. A size check is what a cell of twice the area, relaxed again, would add to a line's initial-state part, going by the potential at that atom in our DFT code's HSE06. The values don't include it.", "mean_lines_of_the_clean_stack": [{"line": "O 1s", "layer": "β-Ga₂O₃", "inner_atoms": 60, "of_which_a_hole_counts_in_the_mean": 3, "shift_eV": "the zero", "O 1s binding energy from the valence edge of β-Ga₂O₃, eV": {"HSE06": 527.69, "r²SCAN": 528.56, "PBEsol": 528.88}, "standard_deviation_of_their_initial_state_shifts_in_PBEsol_eV": 0.21, "slope_of_the_layer's_initial_state_shifts_along_z_in_PBEsol_eV_per_nm": -0.03, "part of the line that is screening by the other layers, in the continuum model, eV": 0.02}, {"line": "Al 2p", "layer": "amorphous Al₂O₃", "inner_atoms": 19, "of_which_a_hole_counts_in_the_mean": 3, "shift_eV": "the zero", "Al 2p binding energy from the valence edge of β-Ga₂O₃, eV": {"HSE06": 71.38, "r²SCAN": 72.24, "PBEsol": 72.47}, "standard_deviation_of_their_initial_state_shifts_in_PBEsol_eV": 0.25, "slope_of_the_layer's_initial_state_shifts_along_z_in_PBEsol_eV_per_nm": -0.06, "part of the line that is screening by the other layers, in the continuum model, eV": -0.04}, {"line": "O 1s", "layer": "amorphous Al₂O₃", "inner_atoms": 42, "of_which_a_hole_counts_in_the_mean": 3, "shift_eV": {"HSE06": 0.06, "r²SCAN": 0.11, "PBEsol": 0.1}, "O 1s binding energy from the valence edge of β-Ga₂O₃, eV": {"HSE06": 527.76, "r²SCAN": 528.67, "PBEsol": 528.99}, "standard_deviation_of_their_initial_state_shifts_in_PBEsol_eV": 0.45, "slope_of_the_layer's_initial_state_shifts_along_z_in_PBEsol_eV_per_nm": -0.06, "part of the line that is screening by the other layers, in the continuum model, eV": -0.04}], "the_same_atoms_in_the_clean_stack": [{"atom": "Al172", "place": "2.5 Å into the amorphous Al₂O₃ from interface 2", "bonds_angstrom": {"O213": 1.769, "O252": 1.785, "O208": 1.797, "O258": 1.874}, "iao_charge": 1.36, "Al 2p shift, eV": {"HSE06": 0.09, "r²SCAN": 0.07, "PBEsol": 0.09}, "parts_of_PBEsol's_shift_eV": {"initial_state": 0.1, "final_state": -0.01}}, {"atom": "O259", "place": "4.4 Å into the amorphous Al₂O₃ from interface 2", "bonds_angstrom": {"Al168": 1.801, "Al164": 1.887, "Al151": 1.892}, "bond_angles_degrees": [92, 93, 135], "iao_charge": -0.92, "O 1s shift, eV": {"HSE06": -0.72, "r²SCAN": -0.68, "PBEsol": -0.64}, "parts_of_PBEsol's_shift_eV": {"initial_state": -1.52, "final_state": 0.88}}, {"atom": "Al168", "place": "4.0 Å into the amorphous Al₂O₃ from interface 2", "bonds_angstrom": {"O259": 1.801, "O245": 1.823, "O218": 1.835, "O247": 1.88, "O215": 1.897}, "iao_charge": 1.32, "Al 2p shift, eV": {"HSE06": -0.27, "r²SCAN": -0.27, "PBEsol": -0.28}, "parts_of_PBEsol's_shift_eV": {"initial_state": -0.23, "final_state": -0.05}}, {"atom": "O229", "place": "1.0 Å into the amorphous Al₂O₃ from interface 2", "bonds_angstrom": {"Al185": 1.776, "Al192": 1.801, "Al151": 1.826}, "bond_angles_degrees": [97, 115, 140], "iao_charge": -0.91, "O 1s shift, eV": {"HSE06": -0.37, "r²SCAN": -0.32, "PBEsol": -0.3}, "parts_of_PBEsol's_shift_eV": {"initial_state": -1.32, "final_state": 1.02}}], "with_the_defect": [{"charge": "+2", "net_spin_moment_mu_B": 0, "Fermi levels at which our DFT code's HSE06 has it lowest of the charges that stayed at the defect, in eV over the valence edge of β-Ga₂O₃ where that layer comes nearest, in a gap of 4.19 eV": [0.0, 4.19], "place": "1.9 Å into the amorphous Al₂O₃ from interface 2", "new_bonds_angstrom": {"O139–Al185": 1.98, "Al172–O259": 1.85, "Al175–O211": 2.07, "Al185–O252": 1.96}, "broken_bonds_angstrom": {"Ga10–O133": 2.92, "Al164–O259": 3.24}, "atoms_with_a_hole": [{"atom": "Al172", "which": "1.7 Å from the defect's centre", "place": "3.0 Å into the amorphous Al₂O₃ from interface 2", "bonds_angstrom": {"O213": 1.78, "O258": 1.838, "O259": 1.845, "O252": 1.86}, "iao_charge": 1.36, "Al 2p shift, eV": {"HSE06": 1.25, "r²SCAN": 1.2, "PBEsol": 1.17}, "parts_of_PBEsol's_shift_eV": {"initial_state": 1.17, "final_state": 0.0}, "change_eV": {"HSE06": 1.15, "r²SCAN": 1.13, "PBEsol": 1.08}, "parts_of_PBEsol's_change_eV": {"initial_state": 1.07, "final_state": 0.01}, "size_check_eV": -0.05}, {"atom": "O259", "which": "1.7 Å from the defect's centre", "place": "3.5 Å into the amorphous Al₂O₃ from interface 2", "bonds_angstrom": {"Al151": 1.761, "Al172": 1.845, "Al168": 2.041}, "bond_angles_degrees": [88, 120, 136], "iao_charge": -0.89, "O 1s shift, eV": {"HSE06": 1.11, "r²SCAN": 1.13, "PBEsol": 1.07}, "parts_of_PBEsol's_shift_eV": {"initial_state": 0.25, "final_state": 0.82}, "change_eV": {"HSE06": 1.83, "r²SCAN": 1.81, "PBEsol": 1.71}, "parts_of_PBEsol's_change_eV": {"initial_state": 1.77, "final_state": -0.06}, "size_check_eV": -0.1}, {"atom": "Al168", "which": "3.2 Å from the defect's centre", "place": "3.8 Å into the amorphous Al₂O₃ from interface 2", "bonds_angstrom": {"O245": 1.762, "O218": 1.82, "O247": 1.876, "O215": 1.885, "O259": 2.041}, "iao_charge": 1.35, "Al 2p shift, eV": {"HSE06": 1.3, "r²SCAN": 1.27, "PBEsol": 1.19}, "parts_of_PBEsol's_shift_eV": {"initial_state": 1.24, "final_state": -0.05}, "change_eV": {"HSE06": 1.58, "r²SCAN": 1.54, "PBEsol": 1.47}, "parts_of_PBEsol's_change_eV": {"initial_state": 1.48, "final_state": -0.01}, "size_check_eV": 0.0}, {"atom": "O229", "which": "2.1 Å from the defect's centre", "place": "0.9 Å into the amorphous Al₂O₃ from interface 2", "bonds_angstrom": {"Al151": 1.709, "Al185": 1.86, "Al192": 1.952}, "bond_angles_degrees": [119, 119, 119], "iao_charge": -0.88, "O 1s shift, eV": {"HSE06": 0.92, "r²SCAN": 0.94, "PBEsol": 0.89}, "parts_of_PBEsol's_shift_eV": {"initial_state": 0.02, "final_state": 0.87}, "change_eV": {"HSE06": 1.28, "r²SCAN": 1.27, "PBEsol": 1.19}, "parts_of_PBEsol's_change_eV": {"initial_state": 1.35, "final_state": -0.16}, "size_check_eV": -0.01}], "near_atoms_angstrom": {"O252": [1.06, 0.69, 0.7], "Al172": [1.27, 0.17, -1.07], "O259": [-0.5, 0.22, -1.61], "Al185": [0.03, -0.54, 1.82], "Al151": [-1.71, -0.67, -0.7], "O229": [-1.52, -1.08, 0.95], "O254": [1.13, -1.96, 1.16], "O213": [2.23, -1.31, -1.3], "O218": [-2.92, 0.59, -0.9], "O245": [-0.65, 2.77, -1.36], "Al168": [-1.9, 1.67, -1.95], "O258": [2.07, 1.68, -1.76], "Al159": [1.97, 1.96, 1.62], "O127": [-0.98, 0.4, 3.13], "O257": [-1.91, -2.19, -1.59], "O139": [1.5, -0.35, 3.13], "Al178": [2.05, -2.91, -0.3]}, "PBEsol's initial-state changes of the near atoms' lines, with no hole, eV": {"O252 1s": 1.12, "Al172 2p": 1.07, "O259 1s": 1.77, "Al185 2p": 0.73, "Al151 2p": 0.85, "O229 1s": 1.35, "O254 1s": 0.45, "O213 1s": 0.6, "O218 1s": 1.37, "O245 1s": 0.67, "Al168 2p": 1.48, "O258 1s": 0.58, "Al159 2p": 0.73, "O127 1s": 0.33, "O257 1s": 1.35, "O139 1s": 0.97, "Al178 2p": 0.44}}, {"charge": "0", "net_spin_moment_mu_B": 0, "Fermi levels at which our DFT code's HSE06 has it lowest of the charges that stayed at the defect, in eV over the valence edge of β-Ga₂O₃ where that layer comes nearest, in a gap of 4.19 eV": "none", "place": "1.9 Å into the amorphous Al₂O₃ from interface 2", "atoms_with_a_hole": [{"atom": "Al172", "which": "1.7 Å from the defect's centre", "place": "2.5 Å into the amorphous Al₂O₃ from interface 2", "bonds_angstrom": {"O213": 1.792, "O252": 1.821, "O258": 1.931}, "bond_angles_degrees": [98, 107, 111], "iao_charge": 0.97, "Al 2p shift, eV": {"HSE06": -0.74, "r²SCAN": -0.79, "PBEsol": -0.62}, "parts_of_PBEsol's_shift_eV": {"initial_state": 0.15, "final_state": -0.77}, "change_eV": {"HSE06": -0.83, "r²SCAN": -0.86, "PBEsol": -0.72}, "parts_of_PBEsol's_change_eV": {"initial_state": 0.05, "final_state": -0.77}, "size_check_eV": 0.0}, {"atom": "O259", "which": "2.9 Å from the defect's centre", "place": "4.5 Å into the amorphous Al₂O₃ from interface 2", "bonds_angstrom": {"Al168": 1.8, "Al164": 1.891, "Al151": 1.902}, "bond_angles_degrees": [92, 93, 135], "iao_charge": -0.91, "O 1s shift, eV": {"HSE06": -0.98, "r²SCAN": -0.93, "PBEsol": -0.86}, "parts_of_PBEsol's_shift_eV": {"initial_state": -1.46, "final_state": 0.6}, "change_eV": {"HSE06": -0.26, "r²SCAN": -0.26, "PBEsol": -0.22}, "parts_of_PBEsol's_change_eV": {"initial_state": 0.06, "final_state": -0.28}, "size_check_eV": 0.0}, {"atom": "Al168", "which": "3.4 Å from the defect's centre", "place": "4.0 Å into the amorphous Al₂O₃ from interface 2", "bonds_angstrom": {"O259": 1.8, "O245": 1.826, "O218": 1.831, "O247": 1.881, "O215": 1.898}, "iao_charge": 1.31, "Al 2p shift, eV": {"HSE06": -0.38, "r²SCAN": -0.37, "PBEsol": -0.37}, "parts_of_PBEsol's_shift_eV": {"initial_state": -0.25, "final_state": -0.12}, "change_eV": {"HSE06": -0.11, "r²SCAN": -0.1, "PBEsol": -0.09}, "parts_of_PBEsol's_change_eV": {"initial_state": -0.02, "final_state": -0.07}, "size_check_eV": 0.0}, {"atom": "O229", "which": "2.4 Å from the defect's centre", "place": "1.0 Å into the amorphous Al₂O₃ from interface 2", "bonds_angstrom": {"Al185": 1.763, "Al192": 1.831, "Al151": 1.837}, "bond_angles_degrees": [101, 111, 139], "iao_charge": -0.91, "O 1s shift, eV": {"HSE06": -0.46, "r²SCAN": -0.41, "PBEsol": -0.37}, "parts_of_PBEsol's_shift_eV": {"initial_state": -1.05, "final_state": 0.68}, "change_eV": {"HSE06": -0.09, "r²SCAN": -0.08, "PBEsol": -0.06}, "parts_of_PBEsol's_change_eV": {"initial_state": 0.27, "final_state": -0.33}, "size_check_eV": 0.0}], "near_atoms_angstrom": {"Al172": [1.55, -0.01, -0.61], "Al151": [-1.46, -0.54, -0.75], "Al185": [-0.36, -0.86, 1.78], "O229": [-1.84, -1.24, 0.91], "O254": [1.06, -2.0, 1.18], "O252": [2.46, 0.43, 0.91], "O259": [-1.36, 0.04, -2.56], "O245": [-0.77, 2.54, -1.41], "O213": [2.3, -1.51, -1.26], "O218": [-2.85, 0.7, -0.72], "O258": [2.05, 1.53, -1.66], "O257": [-1.75, -2.21, -1.52], "O127": [-0.99, 0.33, 3.09], "Al168": [-2.15, 1.6, -2.15], "Al159": [2.36, 1.96, 1.78], "Al170": [0.81, 2.78, -2.1], "O139": [1.6, -0.32, 3.31]}, "PBEsol's initial-state changes of the near atoms' lines, with no hole, eV": {"Al172 2p": 0.05, "Al151 2p": 0.23, "Al185 2p": 0.17, "O229 1s": 0.27, "O254 1s": 0.14, "O252 1s": 0.05, "O259 1s": 0.06, "O245 1s": 0.02, "O213 1s": -0.08, "O218 1s": -0.03, "O258 1s": -0.19, "O257 1s": -0.02, "O127 1s": 0.05, "Al168 2p": -0.02, "Al159 2p": 0.02, "Al170 2p": -0.09, "O139 1s": 0.04}}], "agreement_of_the_functionals_on_the_changes": {"margin": 0.1, "all methods": {"on_each_atom's_sign": {"agree": 6, "disagree": 0, "too_close_to_tell": 2}, "on_each_pair's_order": {"agree": 27, "disagree": 0, "too_close_to_tell": 1}}, "r²SCAN against HSE06": {"on_each_atom's_sign": {"agree": 6, "disagree": 0, "too_close_to_tell": 2}, "on_each_pair's_order": {"agree": 27, "disagree": 0, "too_close_to_tell": 1}, "mean_difference": -0.0125, "mean_absolute_difference_as_percent_of_the_mean_size": 2.0, "mean_absolute_difference_in_changes_between_atoms_as_percent_of_their_mean_size": 1.9}, "PBEsol against HSE06": {"on_each_atom's_sign": {"agree": 6, "disagree": 0, "too_close_to_tell": 2}, "on_each_pair's_order": {"agree": 27, "disagree": 0, "too_close_to_tell": 1}, "mean_difference": -0.0238, "mean_absolute_difference_as_percent_of_the_mean_size": 8.3, "mean_absolute_difference_in_changes_between_atoms_as_percent_of_their_mean_size": 8.5}}, "median minutes for one hole on 32 CPUs, with each functional starting from the last one's orbitals": {"PBEsol": 4.2, "r²SCAN": 5.6, "HSE06": 34.0}, "run_times": ["single points of the ground state in VASP, in PBEsol, then r²SCAN, then HSE06, 3 runs (269 to 270 atoms): 3,233 to 5,207 s each on 32 vCPUs (AMD EPYC).", "single points with a core hole in VASP, in PBEsol, then r²SCAN, then HSE06, 21 runs (269 to 270 atoms): 2,154 to 4,254 s each on 32 vCPUs (AMD EPYC, Intel Xeon)."]}